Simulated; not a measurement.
{"formula": "TiS2", "space_group": "R-3m", "property": "point defect", "of": {"defect": "Cl on S's site"}, "method": {"name": "r²SCAN+rVV10 supercell at one k-point, searched from several starting structures in PBEsol, corrected for its size, and set against HSE06's band edges", "program": "VASP 6.6.1, with our DFT code for the band edges and the permittivity, and pydefect 0.10.1 for the correction", "known_error": "Twenty donors' levels were 0.15 eV from measured ones on average, but the seven deeper than 0.1 eV were 0.4 off and the worst 1.4; formation energies were 0.5 eV off for Schottky and Frenkel pairs, nearly all in halides, and a like calculation of neutral oxygen vacancies was 0.8 eV off."}, "notes": ["Charges from +1 to −1 were calculated, in a supercell of 48 atoms whose images lie 10.1 Å apart. There, at one mean-value k-point, away from Γ, VASP relaxed eight defect structures with PBEsol, and then, with r²SCAN+rVV10, the best at each charge that the defect held. A relaxation stops, often at its first step in the second functional, once it is predicted to gain under 4 meV more in the first or 8 meV in the second, and that gain is counted. One that runs out of steps may have up to 50 meV left. The size correction (after Kumagai and Oba) uses a static permittivity of 6 to 130 by axis.", "Only the nearest neighbours are listed, so longer bonds may be left out."], "caution": "Some of these results are doubtful; see the notes after them.", "values": {"host_band_gap_eV": 0.66, "stable_charges": [1, 0], "transition_levels": [{"charges": "+1/0", "above_valence_band_eV": 0.65, "below_conduction_band_eV": 0.0, "kind": "shallow donor"}], "formation_energy_with_fermi_level_at_valence_band_top_eV": {"+1": -0.2, "0": 0.45}, "formation_energy_with_fermi_level_in_mid_gap_eV": 0.13, "growth_for_these_energies": {"favours_the_defect": "most", "chemical_potentials_from_elements_at_0_K_eV": {"Cl": -1.36, "S": -0.2}, "in_equilibrium_with": ["solid Ti₁₃S₂₄ from the Materials Project", "solid TiCl₄ (structure by analogy)"]}}, "structure": {"cell": {"a": 3.41, "c": 18.91}, "sites": [["Ti", "3a", 0, 0, 0], ["S", "6c", 0, 0, 0.4076]], "relaxed_in": "r²SCAN+rVV10", "starting_structure": "a calculated one from the Materials Project"}, "ground_state": {"method": "r²SCAN+rVV10", "program": "our DFT code", "energy_above_hull_meV_per_atom": 27, "magnetic_order": "none"}, "notes_on_the_results": {"notes": ["Aligned by the mean electrostatic potential, HSE06's valence-band top lies 0.19 eV below r²SCAN+rVV10's, and its conduction-band bottom 0.31 eV above r²SCAN+rVV10's, whose gap is 0.16 eV with the supercell's settings. Unless it is said below, a deep level stays put while those edges move, so its depth changes by that edge's shift.", "The level (+1/0) is shallow: no deeper state of its electron was found by a search that began in PBEsol, and a hydrogen-like model with a calculated band mass of 0.65 free-electron masses binds it by under 0.01 eV.", "At a charge of +1, it has 3 Ti at 2.55 to 2.58 Å, where S had 3 Ti at 2.42 Å.", "At a charge of −1 the extra electrons spread widely from each of the search's usual starting structures that settled in PBEsol, whose conduction band lies too low. So four distorted starting structures were relaxed again at a k-point where that band lies 0.18 eV higher. None gave a settled structure with those electrons localised in the gap. A DX centre isn't ruled out.", "Cl₂ is taken as no richer than at 1000 K and 1 bar, and all else is at 0 K. With the Fermi level less than 0.20 eV above the valence-band top its energy is below zero, so it would form until it had pushed the Fermi level back.", "The remaining notes are on the crystal's structure and ground state.", "The crystal's relaxation moved far from the starting structure.", "The crystal lies 27 meV per atom above another structure of this formula, one from the Materials Project in space group P-3m1.", "In r²SCAN+rVV10, a gap as narrow as this crystal's is often half the real one, or less."]}, "run_times": {"this_property": ["Our DFT code, r²SCAN single point, 2 runs (3 atoms): 5 s (196 k-points) and 6 s (722 k-points) on 4 vCPUs (AMD EPYC).", "Our DFT code, r²SCAN single point with band energies, 3 runs (3 atoms, 432 k-points): from 5 s (bands at 8 k-points) to 7 s (bands at 214 k-points) on 4 vCPUs (AMD EPYC), summing to 17 s.", "Our DFT code, HSE06 single point with band energies (3 atoms, 256 k-points, bands at 1 k-point): 15 s on 16 vCPUs (AMD EPYC).", "Our DFT code, HSE06 single point (3 atoms, 256 k-points): 9 s on 16 vCPUs (AMD EPYC).", "Our DFT code, r²SCAN DFPT Γ-point phonons, permittivity and Born charges with their ground state (3 atoms, 722 k-points, 3,136-point k-mesh for the density and further k-points of its own for the field's response): 26 s on 16 vCPUs (AMD EPYC).", "pydefect, finite-size charge corrections, 7 runs: 2 to 4 s each on 4 vCPUs (AMD EPYC), summing to 24 s.", "Its runs, timed or not, include those on the perfect crystal, and any on an element, but not those behind its hull of competing phases."]}}